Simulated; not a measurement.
{"formula": "Cu2Mn3Cr(PO4)6", "space_group": "P1", "property": "electric field gradients and quadrupole couplings", "method": {"name": "r²SCAN+U (U = 3 eV on Cu, 1.7 eV on Mn and 1 eV on Cr)", "program": "dft", "known_error": "In our tests on 74 crystals, none a known magnet or with a U, 83 quadrupole couplings lay typically 10% from the measured ones, but small ones can be far off, and in four salts with nearly degenerate d orbitals Fe's Mössbauer splittings were mostly 1.6 to 3 times too large."}, "notes": ["The gradients are for atoms at rest. Vzz is the tensor's principal value of largest size. A coupling is the size of eQVzz/h, for the isotope's tabulated quadrupole moment Q (Stone, IAEA, INDC(NDS)-0833, 2021). A site's number counts its element's sites in the structure's order.", "The gradients are those of the magnetic state, whose order, uneven filling of the orbitals or slight distortion can give a site a gradient or an asymmetry that the structure's symmetry forbids. Where it makes a site's atoms differ, the largest is given. An NQR line leaves out the hyperfine field of that order, which would split it.", "The remaining notes are on the crystal's structure and ground state.", "In our tests on ten oxides and oxychlorides of divalent Cu, the gap in r²SCAN with a U missed measured ones by 0.4 eV on average, and was from 1.0 too narrow to 0.4 too wide.", "r²SCAN+U can choose the wrong magnetic order, or give one to a crystal that really has none.", "Where Cu is beyond divalent, the gap and the moments can be false: r²SCAN with a U gave both to LaCuO₃, whose films are paramagnetic metals (Wang et al., arXiv:2504.07369, 2025).", "With a U, an order of the d orbitals can distort a crystal far more than it really does."], "caution": "Some of these results are doubtful; see the notes after them.", "structure": {"cell": {"a": 8.168, "b": 8.366, "c": 8.428, "alpha": 118.68, "beta": 91.1, "gamma": 118.82}, "sites": [["Cu", "1a", 0, 0, 0], ["Cu", "1a", 0.4989, 0.9954, 0.4906], ["Mn", "1a", 0.1369, 0.7115, 0.8514], ["Mn", "1a", 0.362, 0.2875, 0.6452], ["Mn", "1a", 0.8589, 0.2828, 0.1402], ["Cr", "1a", 0.6389, 0.7162, 0.3537], ["P", "1a", 0.0443, 0.7797, 0.2425], ["P", "1a", 0.2501, 0.5083, 0.4632], ["P", "1a", 0.4502, 0.212, 0.9634], ["P", "1a", 0.5505, 0.7917, 0.0357], ["P", "1a", 0.7468, 0.4865, 0.5305], ["P", "1a", 0.954, 0.2114, 0.7467], ["O", "1a", 0.0494, 0.8076, 0.0703], ["O", "1a", 0.0852, 0.3259, 0.2644], ["O", "1a", 0.1131, 0.1795, 0.6841], ["O", "1a", 0.186, 0.6312, 0.6206], ["O", "1a", 0.2452, 0.0223, 0.9431], ["O", "1a", 0.2491, 0.9491, 0.3952], ["O", "1a", 0.3117, 0.3834, 0.5019], ["O", "1a", 0.3828, 0.8108, 0.986], ["O", "1a", 0.4099, 0.6861, 0.4411], ["O", "1a", 0.4338, 0.1755, 0.765], ["O", "1a", 0.4796, 0.423, 0.1188], ["O", "1a", 0.5347, 0.5876, 0.8878], ["O", "1a", 0.5616, 0.8295, 0.2331], ["O", "1a", 0.5884, 0.3083, 0.5548], ["O", "1a", 0.6137, 0.1824, 0.0012], ["O", "1a", 0.682, 0.6091, 0.4947], ["O", "1a", 0.7513, 0.0335, 0.5857], ["O", "1a", 0.7554, 0.9822, 0.0571], ["O", "1a", 0.8079, 0.3617, 0.3705], ["O", "1a", 0.8897, 0.8164, 0.3111], ["O", "1a", 0.9144, 0.6704, 0.7278], ["O", "1a", 0.9432, 0.1821, 0.9171], ["O", "1a", 0.9938, 0.4335, 0.8062], ["O", "1a", 0.9981, 0.5536, 0.1768]], "relaxed_in": "r²SCAN+U (U = 3 eV on Cu, 1.7 eV on Mn and 1 eV on Cr)", "starting_structure": "a calculated one from the Alexandria database"}, "values": {"sites": {"Cu1": {"Vzz_1e21_V_per_m2": 23.7, "asymmetry": 0.73, "Vzz_axis": "at 13° to its shortest bond (to O)", "isotope": "63Cu", "quadrupole_coupling_size_MHz": 126, "highest_NQR_line_MHz": 68.4}, "Cu2": {"Vzz_1e21_V_per_m2": 25.0, "asymmetry": 0.6, "Vzz_axis": "towards a neighbouring O", "isotope": "63Cu", "quadrupole_coupling_size_MHz": 133, "highest_NQR_line_MHz": 70.4}, "Mn1": {"Vzz_1e21_V_per_m2": 3.29, "asymmetry": 0.95, "isotope": "55Mn", "quadrupole_coupling_size_MHz": 26.2, "highest_NQR_line_MHz": 6.99}, "Mn2": {"Vzz_1e21_V_per_m2": -7.05, "asymmetry": 0.62, "isotope": "55Mn", "quadrupole_coupling_size_MHz": 56.3, "highest_NQR_line_MHz": 15.9}, "Mn3": {"Vzz_1e21_V_per_m2": 1.93, "asymmetry": 0.45, "isotope": "55Mn", "quadrupole_coupling_size_MHz": 15.4, "highest_NQR_line_MHz": 4.46}, "Cr": {"Vzz_1e21_V_per_m2": 3.78, "asymmetry": 0.36, "isotope": "53Cr", "quadrupole_coupling_size_MHz": 13.7, "highest_NQR_line_MHz": 7.01}, "P1": {"Vzz_1e21_V_per_m2": -2.54, "asymmetry": 0.19}, "P2": {"Vzz_1e21_V_per_m2": -1.65, "asymmetry": 0.54}, "P3": {"Vzz_1e21_V_per_m2": -2.29, "asymmetry": 0.75}, "P4": {"Vzz_1e21_V_per_m2": -3.23, "asymmetry": 0.64}, "P5": {"Vzz_1e21_V_per_m2": -2.05, "asymmetry": 0.36}, "P6": {"Vzz_1e21_V_per_m2": -1.58, "asymmetry": 0.13}, "O1": {"Vzz_1e21_V_per_m2": -11.5, "asymmetry": 0.76, "isotope": "17O", "quadrupole_coupling_size_MHz": 7.09, "highest_NQR_line_MHz": 1.95}, "O2": {"Vzz_1e21_V_per_m2": -10.8, "asymmetry": 0.96, "isotope": "17O", "quadrupole_coupling_size_MHz": 6.71, "highest_NQR_line_MHz": 1.79}, "O3": {"Vzz_1e21_V_per_m2": 10.8, "asymmetry": 0.22, "isotope": "17O", "quadrupole_coupling_size_MHz": 6.68, "highest_NQR_line_MHz": 1.98}, "O4": {"Vzz_1e21_V_per_m2": 12.4, "asymmetry": 0.24, "isotope": "17O", "quadrupole_coupling_size_MHz": 7.66, "highest_NQR_line_MHz": 2.27}, "O5": {"Vzz_1e21_V_per_m2": -12.3, "asymmetry": 0.6, "isotope": "17O", "quadrupole_coupling_size_MHz": 7.64, "highest_NQR_line_MHz": 2.16}, "O6": {"Vzz_1e21_V_per_m2": 10.4, "asymmetry": 0.69, "isotope": "17O", "quadrupole_coupling_size_MHz": 6.43, "highest_NQR_line_MHz": 1.79}, "O7": {"Vzz_1e21_V_per_m2": 11.4, "asymmetry": 0.19, "isotope": "17O", "quadrupole_coupling_size_MHz": 7.09, "highest_NQR_line_MHz": 2.11}, "O8": {"Vzz_1e21_V_per_m2": 12.3, "asymmetry": 0.18, "isotope": "17O", "quadrupole_coupling_size_MHz": 7.62, "highest_NQR_line_MHz": 2.27}, "O9": {"Vzz_1e21_V_per_m2": 9.82, "asymmetry": 0.86, "isotope": "17O", "quadrupole_coupling_size_MHz": 6.08, "highest_NQR_line_MHz": 1.65}, "O10": {"Vzz_1e21_V_per_m2": 10.1, "asymmetry": 0.84, "isotope": "17O", "quadrupole_coupling_size_MHz": 6.24, "highest_NQR_line_MHz": 1.69}, "O11": {"Vzz_1e21_V_per_m2": 10.5, "asymmetry": 0.22, "isotope": "17O", "quadrupole_coupling_size_MHz": 6.53, "highest_NQR_line_MHz": 1.94}, "O12": {"Vzz_1e21_V_per_m2": 9.09, "asymmetry": 0.3, "isotope": "17O", "quadrupole_coupling_size_MHz": 5.63, "highest_NQR_line_MHz": 1.66}, "O13": {"Vzz_1e21_V_per_m2": 9.55, "asymmetry": 0.72, "isotope": "17O", "quadrupole_coupling_size_MHz": 5.91, "highest_NQR_line_MHz": 1.64}, "O14": {"Vzz_1e21_V_per_m2": -9.75, "asymmetry": 0.95, "isotope": "17O", "quadrupole_coupling_size_MHz": 6.04, "highest_NQR_line_MHz": 1.61}, "O15": {"Vzz_1e21_V_per_m2": 12.2, "asymmetry": 0.19, "isotope": "17O", "quadrupole_coupling_size_MHz": 7.56, "highest_NQR_line_MHz": 2.25}, "O16": {"Vzz_1e21_V_per_m2": 10.3, "asymmetry": 0.14, "isotope": "17O", "quadrupole_coupling_size_MHz": 6.4, "highest_NQR_line_MHz": 1.91}, "O17": {"Vzz_1e21_V_per_m2": 10.1, "asymmetry": 0.95, "isotope": "17O", "quadrupole_coupling_size_MHz": 6.27, "highest_NQR_line_MHz": 1.67}, "O18": {"Vzz_1e21_V_per_m2": -12.3, "asymmetry": 0.59, "isotope": "17O", "quadrupole_coupling_size_MHz": 7.58, "highest_NQR_line_MHz": 2.15}, "O19": {"Vzz_1e21_V_per_m2": 12.5, "asymmetry": 0.22, "isotope": "17O", "quadrupole_coupling_size_MHz": 7.74, "highest_NQR_line_MHz": 2.3}, "O20": {"Vzz_1e21_V_per_m2": 10.3, "asymmetry": 0.16, "isotope": "17O", "quadrupole_coupling_size_MHz": 6.37, "highest_NQR_line_MHz": 1.9}, "O21": {"Vzz_1e21_V_per_m2": -10.7, "asymmetry": 0.98, "isotope": "17O", "quadrupole_coupling_size_MHz": 6.63, "highest_NQR_line_MHz": 1.76}, "O22": {"Vzz_1e21_V_per_m2": -11.2, "asymmetry": 0.85, "isotope": "17O", "quadrupole_coupling_size_MHz": 6.92, "highest_NQR_line_MHz": 1.88}, "O23": {"Vzz_1e21_V_per_m2": 12.9, "asymmetry": 0.18, "isotope": "17O", "quadrupole_coupling_size_MHz": 7.96, "highest_NQR_line_MHz": 2.37}, "O24": {"Vzz_1e21_V_per_m2": 12.4, "asymmetry": 0.19, "isotope": "17O", "quadrupole_coupling_size_MHz": 7.69, "highest_NQR_line_MHz": 2.29}}}, "ground_state": {"method": "r²SCAN+U", "program": "dft", "energy_above_hull_meV_per_atom": 47, "magnetic_order": "ferrimagnetic"}, "notes_on_the_results": {"notes": ["By Löwdin's projections, Cu1's d orbitals hold 9.20 electrons, and dxy + dx²−y² − (dxz + dyz)/2 − dz² is +0.68, with z along the axis of Vzz; Cu2's d orbitals hold 9.19 electrons, and dxy + dx²−y² − (dxz + dyz)/2 − dz² is +0.71, with z along the axis of Vzz. These counts move charge from anions to cations, so they compare only between sites with like neighbours, and to about 0.03 electron. A positive imbalance makes Vzz more positive, but uneven p orbitals, which aren't counted, often outweigh it.", "Where the asymmetry is near 1, Vzz's sign and axis say little.", "The remaining notes are on the crystal's structure and ground state.", "The crystal's relaxation began in space group R3 with 36 atoms in the primitive cell, and didn't keep that symmetry.", "The electrons with a U may settle in several states, and this is the lowest that a search found in this cell."]}, "run_times": {"this_property": ["r²SCAN+U single point with electric field gradients (36 atoms, 144 k-points, spin-polarised): 3.9 min on 16 vCPUs (AMD EPYC).", "r²SCAN+U single point (36 atoms, 144 k-points, spin-polarised): 4.4 min on 16 vCPUs (AMD EPYC).", "Together these used 2.2 vCPU-hours."]}}